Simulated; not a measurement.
{"material": "amorphous In₂₀Ge₁₇Te₆₃", "nominal_atomic_percent": {"Ge": 17.0, "In": 20.0, "Te": 63.0}, "how_its_cells_were_made": "A learned potential (a NEP) cooled 6 melts of about 100 atoms (starting temperature 1200 K) at 0.7 K/ps, under 0.3 GPa, and another, PET-MAD, annealed them. VASP, in r²SCAN+rVV10 without spin, then relaxed each glass's atoms and volume at 0 K. The melts were cooled under a load, which was chosen to bring six trial glasses near their measured densities. So fast a quench leaves more disorder than a real glass has, and the composition may really crystallise or unmix.", "cells": 6, "density": {"method": "The volume that VASP's r²SCAN+rVV10 gave after the learned potential's quench.", "known_error": "It was about 4% under the measured density in 32 chalcogenide glasses and films.", "g_per_cm3": 5.65}, "thermal_conductivity": {"method": "Calculated by the harmonic theory of Allen and Feldman, in r²SCAN+rVV10 without spin, by our plane-wave PAW DFT code. That relaxed each cell's atoms again at its volume, to 0.003 eV/Å, and found its force constants by perturbation theory, at 300 eV and Γ. They were interpolated to 4×4×4 wavevectors, with the long-ranged forces of the Born charges. Those forces are left out in cells 1 and 2, and the levels there are smeared by 0.05 eV. A mode's diffusivity sums its couplings to the others by the heat flux, and we gave that sum's delta function a Gaussian's standard deviation of 0.29 to 0.3 meV, which is four spacings of the lower half of the modes. The modes have Bose–Einstein statistics, and the structure is frozen at every temperature. Anharmonicity, the long free paths of sound waves, any electrons' heat and a film's interfaces are left out.", "known_error": "It usually reads low, and it failed its check on changes. For about 35 chalcogenide glasses and films at room temperature, it gave a median of about 0.75 of the measured value, and 0.6 to 1.15 for eight in ten. Most bulk selenides read about 0.7, as did Ge₂Sb₂Te₅, the best-measured film, while one laboratory's films and two Te-rich glasses mostly read high. It followed the changes among bulk Ge–Ga–Se glasses, but among like tellurides it did worse than assuming none. Other temperatures are unchecked, and many such glasses soften or crystallise below 600 K.", "numerical_tests": "In tests on about ten chalcogenide cells, another k-point moved the value at 300 K by up to 4%, and the recommended 500 eV by about 1% at most. Leaving out the Born charges' forces lowered it by 2 to 6%. VASP's force constants, with our own sum, gave 7% more in one cell. Twice the atoms moved GeSe₂'s by −1 ± 3%.", "at_300_k_w_per_m_k": 0.138, "its_standard_error_over_the_cells": 0.003, "by_cell_at_300_k_w_per_m_k": {"1": 0.127, "2": 0.151, "3": 0.135, "4": 0.131, "5": 0.142, "6": 0.141}, "thermal_diffusivity_at_300_k_mm2_per_s": 0.116, "by_temperature_w_per_m_k": {"100 K": 0.129, "150 K": 0.134, "200 K": 0.136, "250 K": 0.137, "300 K": 0.138, "400 K": 0.138, "500 K": 0.138, "600 K": 0.139}, "notes_on_the_results": {"cautions": ["Cell 1: Its response to a field was very uneven, or off by over 10% by the program's estimate, so it was run again without the field."]}}, "minimum_thermal_conductivity": {"method": "Cahill and Pohl's formula, for comparison, with the speeds of sound from Voigt's averages of VASP's r²SCAN+rVV10 elastic constants. For those a learned potential proposed how the ions follow a strain.", "known_error": "It reads high. For about 35 chalcogenides, the value at 300 K was a median 1.3 times the measured one, and 1.1 to 2.1 for eight in ten. Such cells' Young's moduli average about 14% under the measured ones, so the speeds are probably a little low.", "longitudinal_and_transverse_speeds_km_per_s": [2.39, 1.31], "at_300_k_w_per_m_k": 0.26, "at_high_temperature_w_per_m_k": 0.27}, "thermodynamics": {"method": "Our harmonic sums over the same r²SCAN+rVV10 modes of our DFT code, at constant volume.", "known_error": "They weren't checked against measurements. They leave out anharmonicity, expansion, the glass transition and the configurational entropy.", "heat_capacity_j_per_g_k": {"100 K": 0.175, "150 K": 0.195, "200 K": 0.203, "250 K": 0.208, "300 K": 0.21, "400 K": 0.212, "500 K": 0.214, "600 K": 0.214}, "vibrational_entropy_at_300_k_j_per_k_and_mole_of_atoms": 47.9, "zero_point_energy_mev_per_atom": 19.1}, "vibrations": {"method": "Our sums over the same harmonic r²SCAN+rVV10 modes and Allen–Feldman diffusivities of our DFT code, with the cells pooled. A participation ratio is 1 where all atoms share a mode's energy equally.", "known_error": "They weren't checked against measurements. In four cells of various glasses, VASP's wavenumbers agreed within about 5 cm⁻¹ (root mean square). So small a cell describes the lowest band poorly, and overstates a localised mode's participation ratio.", "columns": ["per cent of the modes", "their mean diffusivity in mm²/s", "per cent of the conductivity at 300 K", "their mean participation ratio at Γ", "per cent of the infrared intensity at Γ, by the Born charges of cells 3, 4, 5 and 6"], "by_wavenumber_per_cm": {"0 to 20": [2.5, 0.54, 12.1, 0.37, 0.6], "20 to 40": [12.1, 0.267, 28.6, 0.5, 3.7], "40 to 60": [17.0, 0.186, 28.0, 0.5, 7.3], "60 to 80": [14.2, 0.125, 15.5, 0.43, 7.1], "80 to 100": [7.0, 0.054, 3.3, 0.22, 8.5], "100 to 120": [8.1, 0.045, 3.2, 0.21, 10.5], "120 to 140": [9.1, 0.043, 3.4, 0.24, 13.7], "140 to 160": [9.3, 0.036, 2.9, 0.2, 17.0], "160 to 180": [9.5, 0.029, 2.3, 0.16, 16.0], "180 to 200": [5.5, 0.013, 0.6, 0.08, 8.0], "200 to 220": [2.4, 0.005, 0.1, 0.04, 4.1], "220 to 240": [2.5, 0.004, 0.1, 0.03, 3.3], "240 to 260": [0.5, 0.002, 0.0, 0.04, 0.2], "260 to 280": [0.2, 0.001, 0.0, 0.04, 0.2]}}, "dielectric_response": {"method": "Perturbation theory in r²SCAN+rVV10 by our DFT code, on one shifted k-point, with the ions' part from the harmonic modes at Γ. One soft mode can dominate that part in a cell, so these are medians over cells 3, 4, 5 and 6.", "known_error": "These weren't checked against measurements, and defect levels in a quenched cell's gap can inflate them. In 99 chalcogenide cells the electronic constant was a median 6% above that of a method in VASP, and the static one 9%. In cells 3, 4, 5 and 6, the program warned that the k-points may be too few for this response.", "electronic_dielectric_constant": 14.7, "static_dielectric_constant": 28.6, "mean_born_charges_e": {"Ge": 2.15, "In": 3.0, "Te": -1.5}}, "run_times": ["r²SCAN+rVV10 relaxation, perturbation theory with a field and Allen–Feldman sums in our DFT code, 5 runs (100 atoms): 2,497 to 3,102 s each on 16 vCPUs (AMD EPYC).", "r²SCAN+rVV10 relaxation, perturbation theory and Allen–Feldman sums in our DFT code, 2 runs (100 atoms): 3,005 to 3,286 s each on 16 vCPUs (AMD EPYC)."]}